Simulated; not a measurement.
{"formula": "KTaO3", "space_group": "Pm-3m", "property": "relaxed structure and formation energy", "method": {"name": "r²SCAN", "program": "dft", "known_error": "On oxides and halides in our tests, it missed measured formation enthalpies by 0.07 eV per atom and volumes by 1% on average. Its competing phases and elements may have used any of our builds. Put on one zero, their energies agreed within 0.13 meV per atom in nine of ten, but about one magnetic run in fifty ended in another state."}, "notes": ["A learned potential took the relaxation's first steps, and DFT finished it. No distortion of lower symmetry was looked for, except any that an order of spins or orbitals brings, so the crystal may be unstable against one.", "The values with spin–orbit coupling rest on a further run, with no atom moved. All the others leave it out.", "The hull is built from a list of measured and predicted phases of these elements, in the same method. Most of those were relaxed by a learned potential and then loosely by DFT, which in a few left the potential's cell as it was.", "In our tests the cohesive energies of 22 transition metals missed by 0.4 eV per atom on average, and a compound carries its elements' errors in proportion.", "The formation energy is relative to bcc K, bcc Ta and O₂ molecules.", "The gap in r²SCAN is typically 20 to 30% too narrow, by our tests.", "With spin–orbit coupling a gap in r²SCAN is usually too narrow, so it needn't be nearer the real one than the gap without."], "caution": "Some of these results are doubtful; see the notes after them.", "structure": {"cell": {"a": 3.99}, "sites": [["K", "1a", 0, 0, 0], ["Ta", "1b", 0.5, 0.5, 0.5], ["O", "3c", 0, 0.5, 0.5]], "relaxed_in": "r²SCAN", "before_relaxation": {"source": "a calculated one from the Open Quantum Materials Database", "space_group": "P4mm", "cell": {"a": 3.996, "c": 4.029}, "sites": [["K", "1a", 0, 0, 0], ["Ta", "1b", 0.5, 0.5, 0.494], ["O", "1b", 0.5, 0.5, 0.0158], ["O", "2c", 0.5, 0, 0.5151]]}}, "values": {"formation_energy_eV_per_atom": -2.928, "energy_above_hull_meV_per_atom": 0, "cohesive_energy_eV_per_atom": 6.39, "band_gap_eV": 2.63, "gap_is_direct": false, "least_direct_gap_eV": 3.27, "density_g_per_cm3": 7.0, "volume_Å3_per_atom": 12.71, "magnetic_order": "none", "formation_energy_with_spin_orbit_eV_per_atom": -2.924, "band_gap_with_spin_orbit_eV": 2.48, "least_direct_gap_with_spin_orbit_eV": 3.07, "dimensions_of_bonding": 3, "is_polar": false, "nearest_neighbours_Å": {"Ta–O": 2.0, "K–O": 2.82}, "neighbours": {"K": "12 O at 2.82 Å [KO₁₂ cuboctahedron]", "Ta": "6 O at 2.00 Å [TaO₆ octahedron]", "O": "2 Ta at 2.00 Å (180° apart) and 4 K at 2.82 Å"}, "shortest_distances_of_other_pairs_Å": {"K–Ta": 3.46, "K–K": 3.99, "Ta–Ta": 3.99}, "lowest_mixture_of_other_formulas": [{"formula": "K2Ta4O11", "space_group": "R-3c", "share_of_atoms": 0.68, "formation_energy_eV_per_atom": -3.022, "structure_is_from": "the Materials Project"}, {"formula": "K3TaO4", "space_group": "P-1", "share_of_atoms": 0.32, "formation_energy_eV_per_atom": -2.459, "structure_is_by_analogy": true}], "energy_above_that_mixture_meV_per_atom": -86}, "measured": ["Measured at 298 K: a = 3.988 Å (Zhurova et al., Acta Crystallographica B, 2000; COD 2102087). The relaxed volume is 0.1% larger.", "The measured enthalpy of formation is −2.919 eV per atom, taken here to be of the form with space group Pm-3m (quoted by Sahu et al., Journal of Materials Chemistry C, 2015).", "The measured band gap is 3.55 eV, an indirect gap, at room temperature, by spectroscopic ellipsometry, on a bulk crystal, taken here to be of the form with space group Pm-3m (Tyunina et al., Science and Technology of Advanced Materials, 2015).", "The measured least direct gap is 4.35 eV, at an unstated temperature, by spectroscopic ellipsometry, on a single crystal (Jellison et al., Physical Review B, 2006).", "The measured electron mass is 0.8 mₑ, of the heavier of two degenerate bands (quoted by Harashima et al., arXiv:1205.0197, 2012).", "The measured electron mass is 0.55 mₑ, for the lighter of the two degenerate bands, on a bulk crystal (quoted by Harashima et al., arXiv:1205.0197, 2012).", "The measured heat capacity is 20.1 J/(K·mol of atoms), at 303 K, by differential scanning calorimetry (Wang et al., Journal of Applied Physics, 2008).", "The measured thermal conductivity of the lattice is 13.1 W/(m K), at 300 K, by the flash method, on a single crystal (Tachibana et al., Applied Physics Express, 2024).", "The measured highest zone-centre phonon that isn't an LO mode is 546 cm⁻¹, at room temperature, by hyper-Raman scattering, on a single crystal (quoted by Glinšek et al., Journal of Applied Physics, 2012).", "The measured static permittivity is about 4000, at a low temperature (quoted by Akbarzadeh et al., arXiv:cond-mat/0503381, 2005).", "The measured refractive index is 2.152, for light of 1,539 nm, on a single crystal (quoted by Wang et al., Light: Science & Applications, 2025).", "The measured elastic constant C₄₄ is 109 GPa, at room temperature (quoted by Hirel et al., arXiv:2502.02184, 2025).", "The measured elastic constants are C₁₁ = 434.4 GPa, C₁₂ = 102.7 GPa and C₄₄ = 99 GPa, by Brillouin scattering (quoted by Farhi et al., arXiv:cond-mat/0009009, 2000).", "A measured enthalpy of formation is usually for about 298 K, and from the elements in their standard states. It includes zero-point motion and the heat that the compound and its elements take up from 0 K, which a calculated formation energy leaves out.", "A measured gap includes the effects of vibrations and of spin–orbit coupling, which usually narrow it, and an optical one is lower again by the exciton's binding. Where the gap is indirect, a value that isn't said to be direct or indirect may be the lowest direct gap.", "Measured: band gap 3.5 eV (perovskite, approximate).", "Measured: band gap 3.5 eV (perovskite).", "Measured: density 7.012 g/cm³ (cubic perovskite).", "Measured: density 7.022 g/cm³ (cubic perovskite, calculated from crystal structure).", "Measured: formation enthalpy -1408 kJ/mol, or -2.919 eV/atom (perovskite, powder, calorimetry).", "Measured: formation enthalpy -1408 kJ/mol (perovskite, powder, calorimetry).", "Measured: smallest direct gap 4.15 eV (295 K, spectroscopic ellipsometry).", "Measured: volume 12.69 Å³/atom (298 K, diffraction)."], "notes_on_the_results": {"notes": ["The crystal's relaxation began in space group P4mm with 5 atoms in the primitive cell, and ended within 0.03 Å of the higher symmetry of space group Pm-3m.", "Through its 6 O, Ta shares corners with 6 Ta (Ta–O–Ta 180°). That count leaves out K.", "Learned potentials relaxed some other structures of this formula and put them higher, and DFT didn't calculate them, so one may still be lower.", "No moments survive from a start with parallel spins.", "The band gap is indirect, from R to Γ. The least direct gap lies at Γ."]}, "run_times": {"relaxation_and_ground_state": ["The learned potential PET-MAD, first guess at the structure, which DFT may not use (5 atoms): 11 s on 4 vCPUs (Intel Xeon).", "r²SCAN single point, 2 runs (5 atoms): 4 s (5×5×5 k-mesh) and 5 s (128 k-points, spin-polarised) on 4 vCPUs (Intel Xeon).", "r²SCAN relaxation, 2 runs (5 atoms, 8 steps): 7 s (128 k-points) and 19 s (588 k-points) on 4 vCPUs (Intel Xeon).", "r²SCAN single point with band energies, 2 runs (5 atoms, 128 k-points): 4 s (bands at 8 k-points) and 8 s (bands at 101 k-points) on 4 vCPUs (Intel Xeon).", "r²SCAN+SOC single point with band energies, 2 runs (5 atoms, 5×5×5 k-mesh): 6 s (bands at 12 k-points) and 9 s (with a search for the band edges over many further k-points) on 4 vCPUs (Intel Xeon).", "Together these used 4.9 vCPU-minutes."]}}